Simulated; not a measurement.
{"formula": "Mg16Al12Sn", "space_group": "Cm", "property": "Mössbauer parameters", "of": {"nucleus": "119Sn"}, "method": {"name": "r²SCAN", "program": "dft", "known_error": "In our tests its isomer shifts missed 27 measured ones by 0.12 mm/s on average, and its splittings were typically a quarter off, and too large for tin(II)."}, "notes": ["The parameters are for atoms at rest. Velocities are for the γ ray of 23.87 keV. The splitting has the sign of eQVzz, for the excited level's tabulated quadrupole moment Q of −132 mb (Stone, IAEA, INDC(NDS)-0833, 2021).", "The isomer shift is against CaSnO₃ or SnO₂, from the density at the nucleus by a straight line that is fitted to the measured shifts of 27 sites. How well it ranks similar crystals hasn't been tested.", "Spin–orbit coupling is left out, which can move the gradients at and beside Sn. In our tests it moved some heavy elements' by next to nothing, and Bi's in Bi₂Se₃ by over half."], "caution": "The crystal's structure or ground state is in some doubt; see the notes after the results.", "structure": {"cell": {"a": 10.486, "b": 14.643, "c": 9.073, "beta": 124.18}, "sites": [["Mg", "2a", 0, 0, 0], ["Mg", "2a", 0.0013, 0, 0.3434], ["Mg", "2a", 0.3137, 0, 0.0546], ["Mg", "2a", 0.3427, 0, 0.675], ["Mg", "4b", 0.0174, 0.3062, 0.6622], ["Mg", "4b", 0.0399, 0.3606, 0.3442], ["Mg", "4b", 0.201, 0.2014, 0.0262], ["Mg", "4b", 0.3306, 0.3235, 0.3533], ["Mg", "4b", 0.3484, 0.34, 0.7439], ["Mg", "4b", 0.4451, 0.1551, 0.9455], ["Al", "2a", 0.6364, 0, 0.1726], ["Al", "2a", 0.826, 0, 0.5266], ["Al", "4b", 0.0967, 0.0938, 0.7115], ["Al", "4b", 0.1841, 0.1855, 0.5263], ["Al", "4b", 0.2317, 0.4054, 0.9927], ["Al", "4b", 0.2684, 0.0921, 0.3335], ["Al", "4b", 0.497, 0.3149, 0.1568], ["Sn", "2a", 0.628, 0, 0.6537]], "relaxed_in": "r²SCAN", "starting_structure": "a calculated one from the Alexandria database"}, "values": {"sites": {"Sn": {"isomer_shift_mm_per_s": 2.28, "quadrupole_splitting_mm_per_s": -0.51, "Vzz_1e21_V_per_m2": 6.02, "asymmetry": 0.38, "Vzz_axis": "at 86° to its shortest bond (to Al)"}}}, "ground_state": {"method": "r²SCAN", "program": "dft", "energy_above_hull_meV_per_atom": 32, "magnetic_order": "none"}, "notes_on_the_results": {"notes": ["By Löwdin's projections, Sn's valence shell holds 1.62 s and 3.34 p electrons, of which the p orbital along the axis of Vzz holds 1.01 electrons, and the two across it 1.16 each on average. These counts move charge from anions to cations, so they compare only between sites with like neighbours, and to about 0.03 electron. In our tests an imbalance of under 0.2 electron followed the gradient poorly. In a few test crystals an s electron was worth about +3.6 mm/s of shift, and a p electron −0.4.", "The remaining notes are on the crystal's structure and ground state.", "Learned potentials relaxed some other structures of this formula and put them higher, and DFT didn't calculate them, so one may still be lower."]}, "run_times": {"this_property": ["r²SCAN single point with electric field gradients, 2 runs (29 atoms): 27 s (96 k-points) and 39 s (180 k-points) on 16 vCPUs.", "r²SCAN single point (29 atoms, 180 k-points): 73 s on 16 vCPUs (Intel Xeon).", "Together these used 37 vCPU-minutes."]}}